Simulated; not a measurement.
{"formula": "YFeAl4", "space_group": "P2_1/m", "property": "relaxed structure and formation energy", "method": {"name": "r²SCAN", "program": "dft", "known_error": "On magnetic metals in our tests, it missed measured formation enthalpies by 0.08 eV per atom and volumes by 2% on average. Its competing phases and elements may have used any of our builds. Put on one zero, their energies agreed within 0.13 meV per atom in nine of ten, but about one magnetic run in fifty ended in another state."}, "notes": ["A learned potential took the relaxation's first steps, and DFT finished it. No distortion of lower symmetry was looked for, except any that an order of spins or orbitals brings, so the crystal may be unstable against one.", "The hull is built from a list of measured and predicted phases of these elements, in the same method. Most of those were relaxed by a learned potential and then loosely by DFT, which in a few left the potential's cell as it was.", "In our tests the cohesive energies of 22 transition metals missed by 0.4 eV per atom on average, and a compound carries its elements' errors in proportion.", "The states at the Fermi level are averaged over about 0.1 eV.", "A label such as Al1 counts that element's sites, in the structure's order.", "The formation energy is relative to hcp Y (ferromagnetic in r²SCAN, unlike the real metal; the moments lower that metal by about 40 meV per Y atom), ferromagnetic bcc Fe and fcc Al.", "r²SCAN puts the magnetic metals Cr, Fe and Co too low in energy beside many of their compounds, so one that has been made can seem unstable, most of all where that element is among its competing phases. In our tests, the formation energies of CoSb, Co₂P, Zr₂Co, HfCo₂, FeGe, FeSi and Cr₃Si lay about 0.1 to 0.2 eV per atom above measured ones, but those of Pt's alloys with Cr or Fe (CrPt₃, FePt, FePt₃ and Fe₃Pt) lay about as far below.", "r²SCAN can give a metal moments that are too large, or that the real one lacks, and can choose the wrong order."], "caution": "Some of these results are doubtful; see the notes after them.", "values": {"formation_energy_eV_per_atom": -0.337, "energy_above_hull_meV_per_atom": 98, "cohesive_energy_eV_per_atom": 4.2, "band_gap_eV": 0.0, "states_at_fermi_level_per_eV_per_atom": 0.33, "unenhanced_sommerfeld_coefficient_mJ_per_K2_per_mol_of_atoms": 0.77, "density_g_per_cm3": 4.02, "volume_Å3_per_atom": 17.41, "magnetic_order": "antiferromagnetic", "kind_of_order_is_decided_in_this_method": true, "net_moment_μB_per_formula_unit": 0.0, "dimensions_of_bonding": 3, "is_polar": false, "nearest_neighbours_Å": {"Fe–Al": 2.34, "Al–Al": 2.55, "Y–Al": 3.01}, "neighbours": {"Y": "13 Al at 3.01 to 3.33 Å and 2 Fe at 3.03 and 3.34 Å", "Fe": "7 Al at 2.34 to 2.53 Å and 2 Y at 3.03 and 3.34 Å", "Al1": "8 Al (4 at 2.88, 2 at 2.93 and 2 at 3.24 Å) and 4 Y (2 at 3.21 and 2 at 3.22 Å) [cuboctahedron]", "Al2": "1 Fe at 2.34 Å, 8 Al (4 at 2.88, 2 at 2.94 and 2 at 2.98 Å) and 3 Y (1 at 3.07 and 2 at 3.31 Å) [distorted cuboctahedron]", "Al3": "3 Fe (1 at 2.42, 1 at 2.47 and 1 at 2.53 Å), 6 Al at 2.55 to 3.12 Å and 3 Y (1 at 3.01, 1 at 3.04 and 1 at 3.33 Å)"}, "shortest_distances_of_other_pairs_Å": {"Fe–Fe": 3.76}, "lowest_mixture_of_other_formulas": [{"formula": "YFe3Al9", "space_group": "C2/m", "share_of_atoms": 0.433, "formation_energy_eV_per_atom": -0.344, "structure_is_from": "the Materials Project"}, {"formula": "YAl2", "space_group": "Fd-3m", "share_of_atoms": 0.35, "formation_energy_eV_per_atom": -0.581, "structure_is_from": "the Materials Project"}, {"formula": "YFe4Al8", "space_group": "I4/mmm", "share_of_atoms": 0.217, "formation_energy_eV_per_atom": -0.379, "structure_is_from": "the Materials Project"}], "energy_above_that_mixture_meV_per_atom": 98}, "structure": {"cell": {"a": 4.107, "b": 6.486, "c": 8.064, "beta": 103.5}, "sites": [["Y", "2e", 0.3923, 0.25, 0.7617], ["Fe", "2e", 0.6913, 0.25, 0.4522], ["Al", "2a", 0, 0, 0], ["Al", "2e", 0.5716, 0.25, 0.1536], ["Al", "4f", 0.1639, 0.0531, 0.3708]], "relaxed_in": "r²SCAN", "before_relaxation": {"source": "a calculated one from the Alexandria database", "space_group": "Cmcm", "cell": {"a": 4.022, "b": 15.695, "c": 6.618}, "sites": [["Y", "4c", 0, 0.3797, 0.25], ["Fe", "4c", 0, 0.7283, 0.25], ["Al", "4a", 0, 0, 0], ["Al", "4c", 0, 0.5788, 0.25], ["Al", "8f", 0, 0.1885, 0.0545]]}}, "notes_on_the_results": {"notes": ["The crystal's relaxation began in space group Cmcm with 12 atoms in the primitive cell, and didn't keep that symmetry.", "Another structure of this formula, one from Alexandria in space group Pmma, lies 56 meV per atom below the crystal. That structure has a formation energy of −0.393 eV per atom and 17.2 Å³ per atom, and is listed with 12 atoms in its primitive cell. On its own mesh of k-points, that structure's gap is zero in r²SCAN.", "Against the structure on which the magnetic orders were first compared, the lowest one's relaxation strains the crystal by up to 3.0% and shifts atoms by up to 0.15 Å."]}, "run_times": {"relaxation_and_ground_state": ["The learned potential PET-OMat, first guess at the structure, which DFT may not use (12 atoms): 9 s on 4 vCPUs (AMD EPYC).", "r²SCAN single point, 2 runs (12 atoms): 6 s (240 k-points, light settings) and 7 s (48 k-points, spin-polarised) on 4 vCPUs (AMD EPYC).", "r²SCAN single point, 22 runs (spin-polarised): from 5 s (12 atoms, 240 k-points, light settings) to 41 s (24 atoms, 120 k-points, light settings) on 16 vCPUs, summing to 7.0 min.", "r²SCAN relaxation, 5 runs (spin-polarised): from 17 s (12 atoms, 200 k-points, 6 steps) to 74 s (24 atoms, 90 k-points, 6 steps) on 16 vCPUs, summing to 2.7 min.", "r²SCAN single point with band energies (24 atoms, 210 k-points, bands at 184 k-points, spin-polarised): 56 s on 16 vCPUs (Intel Xeon).", "Together these used 2.9 vCPU-hours."]}}